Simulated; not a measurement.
{"formula": "TiWO4", "space_group": "Cmmm", "property": "infrared spectrum", "method": {"name": "r²SCAN+U (U = 1.4 eV on Ti and 3 eV on W), from the harmonic vibrations at Γ and the Born charges, with those charges from Berry phases, and with the electronic permittivity in PBEsol+U (U = 6.2 eV on W)", "program": "dft", "known_error": "In our tests of r²SCAN on 200 measured infrared and Raman lines of 41 crystals, half of the frequencies were within 1.6% and nine in ten within 7%, soft ones worst, but no intensity was compared with a measurement; none of those tests was on a magnet."}, "notes": ["By symmetry, the optical modes are 2Ag + 2B1g + B2g + B3g, seen in Raman spectra alone; and 3B1u + 3B2u + 3B3u, seen in infrared spectra alone.", "Only a few kinds of bond are examined in naming a mode's motion, so it may also stretch others.", "The lines are at their harmonic, transverse frequencies, and a negative one is imaginary. Stability away from Γ wasn't calculated. Intensities are areas, averaged over directions and for a mole of the formula as it's written. A relative one has the largest as 100, and is null where symmetry forbids the line. Brackets give the direction of the field that is absorbed. Only the main shares of the kinetic energy are given.", "The values leave out spin–orbit coupling.", "The remaining notes are on the crystal's structure and ground state.", "The gap in r²SCAN+U may be too narrow, but a U on Mo or W can also open a gap in a crystal that is really a metal.", "The magnetic orders were compared without spin–orbit coupling, which is strong on W, and can change which is lowest.", "r²SCAN+U can choose the wrong magnetic order, or give one to a crystal that really has none."], "caution": "Some of these results are doubtful; see the notes after them.", "structure": {"cell": {"a": 6.565, "b": 6.678, "c": 3.023}, "sites": [["Ti", "2a", 0, 0, 0], ["W", "2c", 0.5, 0, 0.5], ["O", "4h", 0.195, 0, 0.5], ["O", "4i", 0, 0.2913, 0]], "relaxed_in": "r²SCAN+U (U = 1.4 eV on Ti and 3 eV on W)", "starting_structure": "a calculated one from the Alexandria database"}, "values": {"infrared_active_lines": 9, "strongest_line_cm-1": null, "as_calculated_for_the_unstable_structure": {"strongest_line_cm-1": 256, "its_intensity_km_per_mol": 1978, "total_intensity_km_per_mol": 10913, "highest_polar_longitudinal_frequency_cm-1": 786, "lines": [{"frequency_cm-1": -264, "symmetry": "B3g", "relative_intensity": null, "raman_active": true, "kinetic_energy": "O 100%", "motion": "stretches W–O"}, {"frequency_cm-1": 96, "symmetry": "B1u (∥ c)", "relative_intensity": 54, "raman_active": false, "kinetic_energy": "Ti 83%", "motion": "stretches Ti–O"}, {"frequency_cm-1": 143, "symmetry": "B1g", "relative_intensity": null, "raman_active": true, "kinetic_energy": "O 100%"}, {"frequency_cm-1": 232, "symmetry": "B3u (∥ a)", "relative_intensity": 70, "raman_active": false, "kinetic_energy": "O 80%, W 19%"}, {"frequency_cm-1": 256, "symmetry": "B1u (∥ c)", "relative_intensity": 100, "raman_active": false, "kinetic_energy": "O 79%, W 21%", "motion": "stretches Ti–O"}, {"frequency_cm-1": 260, "symmetry": "B2u (∥ b)", "relative_intensity": 55, "raman_active": false, "kinetic_energy": "O 82%, W 17%"}, {"frequency_cm-1": 333, "symmetry": "B2u (∥ b)", "relative_intensity": 70, "raman_active": false, "kinetic_energy": "Ti 83%", "motion": "stretches Ti–O"}, {"frequency_cm-1": 359, "symmetry": "B3u (∥ a)", "relative_intensity": 7, "raman_active": false, "kinetic_energy": "Ti 79%, W 19%"}, {"frequency_cm-1": 416, "symmetry": "B1g", "relative_intensity": null, "raman_active": true, "kinetic_energy": "O 100%"}, {"frequency_cm-1": 420, "symmetry": "B2g", "relative_intensity": null, "raman_active": true, "kinetic_energy": "O 100%", "motion": "stretches Ti–O"}, {"frequency_cm-1": 426, "symmetry": "B3u (∥ a)", "relative_intensity": 95, "raman_active": false, "kinetic_energy": "O 96%", "motion": "stretches W–O and Ti–O"}, {"frequency_cm-1": 436, "symmetry": "B1u (∥ c)", "relative_intensity": 7, "raman_active": false, "kinetic_energy": "O 94%", "motion": "stretches W–O"}, {"frequency_cm-1": 567, "symmetry": "B2u (∥ b)", "relative_intensity": 93, "raman_active": false, "kinetic_energy": "O 94%", "motion": "stretches W–O and Ti–O"}, {"frequency_cm-1": 625, "symmetry": "Ag", "relative_intensity": null, "raman_active": true, "kinetic_energy": "O 100%", "motion": "stretches W–O and Ti–O"}, {"frequency_cm-1": 784, "symmetry": "Ag", "relative_intensity": null, "raman_active": true, "kinetic_energy": "O 100%", "motion": "stretches W–O and Ti–O"}]}}, "ground_state": {"method": "r²SCAN+U", "program": "dft", "energy_above_hull_meV_per_atom": 19, "magnetic_order": "antiferromagnetic"}, "notes_on_the_results": {"notes": ["HSE06 gave no electronic permittivity. The response to a field didn't converge with the k-points of our usual mesh, and no finer one was run. So PBEsol stood in for HSE06, with a U of 6.2 eV on W. In our tests PBEsol+U's value was 8 to 34% above HSE06's in seven magnets, and 81% in one with a narrow gap, so it doesn't compare well with another crystal's in HSE06.", "The second strongest line, at 426 cm⁻¹, is 95% as strong as the strongest, so a small error could make them change places. No line or strength counts as a value, since the structure is unstable.", "The Born charges, as means over directions and each element's atoms, are 6.49 for Ti, 5.30 for W and −2.95 for O. A line's dipole needn't follow from the mean Born charges, since their principal values run from 4.98 to 7.83 for Ti and from −4.74 to −1.07 for O.", "An imaginary frequency means that in r²SCAN+U the crystal would distort along that vibration. Moving the atoms along the vibration at 264i cm⁻¹ would lower the space group to C2/m.", "The remaining notes are on the crystal's structure and ground state.", "Another structure of this formula, one from the Materials Project in space group P2/m, lies 6 meV per atom below the crystal.", "In rougher runs, whose k-points may differ, another magnetic order lies only 2.3 meV per W above the one that is given, and has a gap in r²SCAN+U that is about 0.4 eV narrower.", "Against the structure on which the magnetic orders were first compared, the lowest one's relaxation strains the crystal by up to 2.9% and shifts atoms by up to 0.04 Å.", "A U works against bonds between atoms of Mo or W, and favours moments in their place. In this crystal, atoms of Mo or W have moments, and their polyhedra share edges or faces. Not all such neighbours really bond. But if these do, their moments, their couplings and the gap may be false, and a form with shorter bonds may be more stable. An oxide may also seem much more stable than it is: of 36 with such moments, the U lowered the energy above the hull in 28, and by over 100 meV per atom in 11."]}, "run_times": {"this_property": ["r²SCAN+U finite-difference Γ-point phonons with their ground state (24 atoms, 96 k-points, spin-polarised): 13 min on 16 vCPUs (Intel Xeon).", "r²SCAN+U single point with Berry-phase polarisation, 17 runs (24 atoms, 6×6×6 k-mesh, spin-polarised): 45 s to 2.9 min each on 16 vCPUs (Intel Xeon), summing to 28 min.", "HSE06 single point (24 atoms, 36 k-points, spin-polarised): 4.0 min on 16 vCPUs (Intel Xeon).", "HSE06 DFPT permittivity and Born charges with their ground state (24 atoms, 36 k-points, spin-polarised): 41 min on 32 vCPUs (Intel Xeon).", "PBEsol+U single point, 4 runs (24 atoms, spin-polarised): from 8 s (3×3×3 k-mesh, light settings) to 16 s (36 k-points) on 4 vCPUs, summing to 53 s.", "PBEsol+U single point (24 atoms, 144 k-points, spin-polarised): 9 s on 16 vCPUs (AMD EPYC).", "PBEsol+U search for the lowest filling of the orbitals, 2 runs (24 atoms, 3×3×3 k-mesh, spin-polarised, light settings): 12 to 67 s each on 4 vCPUs.", "PBEsol+U single point with band energies, 3 runs (24 atoms, 144 k-points, spin-polarised): from 12 s (bands at 15 k-points) to 24 s (bands at 84 k-points) on 16 vCPUs (Intel Xeon), summing to 58 s.", "PBEsol+U DFPT permittivity and Born charges with their ground state (24 atoms, 96 k-points, 384-point k-mesh for the field's response in a reduced basis, spin-polarised): 7.5 min on 16 vCPUs (Intel Xeon).", "Together these used 36 vCPU-hours."]}}